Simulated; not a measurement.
{"formula": "ZnCN3H6I3", "space_group": "P1", "property": "relaxed structure and formation energy", "method": {"name": "r²SCAN+rVV10", "program": "dft", "known_error": "On molecular and organic crystals with hydrogen in our tests, none with a Hubbard U, it put 14 formation energies 0.1 eV per atom below their measured enthalpies, and made volumes 5% too small, on average. Its competing phases and elements may have used any of our builds. Put on one zero, their energies agreed within 0.13 meV per atom in nine of ten, but about one magnetic run in fifty ended in another state."}, "notes": ["The values with spin–orbit coupling rest on a further run, with no atom moved. All the others leave it out.", "The hull is built from a list of measured and predicted phases of these elements, in the same method. Most of those were relaxed by a learned potential and then loosely by DFT, which in a few left the potential's cell as it was.", "The formation energy leaves out zero-point energy, which matters with so much hydrogen, and in our tests those of compounds rich in N–H bonds lay 0.06 to 0.19 eV per atom below their measured enthalpies.", "A label such as N1 counts that element's sites, in the structure's order.", "The formation energy is relative to hcp Zn, graphite, N₂ molecules, H₂ molecules and solid I₂.", "Our list of phases has no other structure of this formula, so none was compared.", "The gap in r²SCAN+rVV10 is typically 20 to 30% too narrow, by our tests.", "With spin–orbit coupling a gap in r²SCAN+rVV10 is usually too narrow, so it needn't be nearer the real one than the gap without."], "caution": "Some of these results are doubtful; see the notes after them.", "values": {"formation_energy_eV_per_atom": -0.441, "energy_above_hull_meV_per_atom": 18, "cohesive_energy_eV_per_atom": 3.45, "band_gap_eV": 3.06, "gap_is_direct": false, "least_direct_gap_eV": 3.08, "density_g_per_cm3": 3.38, "volume_Å3_per_atom": 17.75, "magnetic_order": "none", "formation_energy_with_spin_orbit_eV_per_atom": -0.435, "band_gap_with_spin_orbit_eV": 2.93, "least_direct_gap_with_spin_orbit_eV": 2.93, "dimensions_of_bonding": 1, "is_polar": true, "nearest_neighbours_Å": {"N–H": 1.01, "C–N": 1.33, "Zn–I": 2.56}, "neighbours": {"Zn": "4 I at 2.56 to 2.69 Å [ZnI₄ tetrahedron, angles 103 to 115°]", "C": "3 N at 1.33 Å", "N1, N2 and N3": "2 H at 1.01 Å (118 to 119° apart) and 1 C at 1.33 Å", "H1, H2, H3, H4, H5 and H6": "1 N at 1.01 Å, facing 1 I at 2.78 to 2.99 Å (N–H···I 141 to 158°)", "I1 and I2": "1 Zn at 2.56 to 2.57 Å", "I3": "2 Zn at 2.68 and 2.69 Å (103° apart)"}, "lowest_mixture_of_other_formulas": [{"formula": "NH4I", "space_group": "P4/nmm", "share_of_atoms": 0.429, "formation_energy_eV_per_atom": -0.499, "structure_is_from": "the Materials Project"}, {"formula": "Zn(NH3)2I2", "space_group": "Fmm2", "share_of_atoms": 0.262, "formation_energy_eV_per_atom": -0.549, "structure_is_from": "our own calculations"}, {"formula": "ZnI2", "space_group": "I4_1/acd", "share_of_atoms": 0.143, "formation_energy_eV_per_atom": -0.673, "structure_is_from": "the Materials Project"}, {"formula": "N2", "space_group": "P4_2/mnm", "share_of_atoms": 0.095, "formation_energy_eV_per_atom": -0.047, "structure_is_from": "the Materials Project"}, {"formula": "C", "share_of_atoms": 0.071}], "energy_above_that_mixture_meV_per_atom": 18}, "structure": {"cell": {"a": 4.183, "b": 7.843, "c": 7.665, "alpha": 81.76, "beta": 93.23, "gamma": 89.77}, "sites": [["Zn", "1a", 0, 0, 0], ["C", "1a", 0.4574, 0.5697, 0.5632], ["N", "1a", 0.3345, 0.5212, 0.7185], ["N", "1a", 0.5244, 0.7341, 0.5116], ["N", "1a", 0.5162, 0.4526, 0.4596], ["H", "1a", 0.4444, 0.8281, 0.5763], ["H", "1a", 0.3097, 0.6036, 0.8069], ["H", "1a", 0.2702, 0.3973, 0.7525], ["H", "1a", 0.6155, 0.7695, 0.3927], ["H", "1a", 0.589, 0.4894, 0.3367], ["H", "1a", 0.4929, 0.3259, 0.5034], ["I", "1a", 0.0223, 0.0804, 0.6635], ["I", "1a", -0.0317, 0.6732, 0.0913], ["I", "1a", 0.5146, 0.1459, 0.1402]], "relaxed_in": "r²SCAN+rVV10", "before_relaxation": {"source": "a calculated one from the Alexandria database", "space_group": "P1", "cell": {"a": 4.325, "b": 8.125, "c": 8.155, "alpha": 79.53, "beta": 89.69, "gamma": 88.67}, "sites": [["Zn", "1a", 0, 0, 0], ["C", "1a", 0.4842, 0.588, 0.5771], ["N", "1a", 0.431, 0.5196, 0.7364], ["N", "1a", 0.4308, 0.7517, 0.5229], ["N", "1a", 0.5916, 0.4916, 0.4717], ["H", "1a", 0.3336, 0.8276, 0.5969], ["H", "1a", 0.3413, 0.5875, 0.8199], ["H", "1a", 0.4462, 0.3933, 0.7733], ["H", "1a", 0.4717, 0.8045, 0.4022], ["H", "1a", 0.6539, 0.5438, 0.3531], ["H", "1a", 0.6673, 0.3723, 0.5171], ["I", "1a", 0.0223, 0.104, 0.6798], ["I", "1a", 0.0252, 0.6767, 0.086], ["I", "1a", 0.4985, 0.1286, 0.1388]]}}, "notes_on_the_results": {"notes": ["DFT reaches this structure both by itself and after a learned potential has taken the relaxation's first steps. No distortion of lower symmetry was looked for, except any that an order of spins or orbitals brings, so the crystal may be unstable against one.", "The crystal's relaxation moved far from the starting structure.", "Through its 4 I, Zn shares corners with 2 Zn (Zn–I–Zn 103°). Through its 3 N, C shares no corner.", "The strongest bonds, judged by their lengths, form chains and separate CH₆N₃ groups, and the shortest contact between those is H–I at 2.78 Å. Between atoms other than H it is N–I at 3.66 Å.", "No moments survive from a start with parallel spins.", "The band gap is indirect, from the zone-boundary point k = (0, 0, 0.5) to Γ. The least direct gap lies at Γ. Here k is in the reciprocal axes of the conventional cell."]}, "run_times": {"relaxation_and_ground_state": ["The learned potential PET-MAD, first guess at the structure, which DFT may not use (14 atoms): 16 s on 4 vCPUs (AMD EPYC).", "r²SCAN+rVV10 single point, 2 runs (14 atoms, spin-polarised): 11 s (36 k-points) and 14 s (48 k-points) on 16 vCPUs (Intel Xeon).", "r²SCAN+rVV10 single point (14 atoms, 24 k-points): 14 s on 4 vCPUs (Intel Xeon).", "r²SCAN+rVV10 relaxation, 4 runs (14 atoms): from 7 s (24 k-points, 2 steps) to 18 s (48 k-points, 14 steps) on 16 vCPUs (AMD EPYC), summing to 43 s.", "r²SCAN+rVV10 single point with band energies (14 atoms, 36 k-points, bands at 143 k-points): 9 s on 16 vCPUs (AMD EPYC).", "r²SCAN+rVV10 single point with band energies (14 atoms, 36 k-points, bands at 14 k-points): 19 s on 4 vCPUs (Intel Xeon).", "r²SCAN+rVV10+SOC single point with band energies, 2 runs (14 atoms, 24 k-points): 8 s (bands at 11 k-points) and 12 s (with a search for the band edges over many further k-points) on 16 vCPUs (AMD EPYC).", "Together these used 29 vCPU-minutes."]}}